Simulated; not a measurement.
{"formula": "SrB2Se4", "space_group": "P2_1/c", "property": "band gap under pressure", "method": {"name": "r²SCAN, from cells of slightly less and more volume with the shape and atoms relaxed, at 0 K", "program": "dft", "known_error": "In our tests of r²SCAN on nine mostly stiff crystals without moments, the gap's dE/d ln V was on average 1.0 eV from the measured one and its dE/dP 7 meV per GPa, though a soft crystal's error per GPa can be many times that."}, "notes": ["The remaining notes are on the crystal's structure and ground state.", "The gap in r²SCAN is typically 20 to 30% too narrow, by our tests."], "caution": "The crystal's structure or ground state is in some doubt; see the notes after the results.", "structure": {"cell": {"a": 6.808, "b": 15.038, "c": 6.51, "beta": 109.96}, "sites": [["Sr", "4e", 0.1873, 0.1034, 0.2906], ["B", "4e", 0.2711, 0.7269, 0.8295], ["B", "4e", 0.4672, 0.5834, 0.5771], ["Se", "4e", 0.0793, 0.7396, 0.0142], ["Se", "4e", 0.2601, 0.006, 0.8588], ["Se", "4e", 0.3751, 0.5973, 0.8446], ["Se", "4e", 0.4646, 0.197, 0.0496]], "relaxed_in": "r²SCAN", "starting_structure": "a guess, made by putting other elements into another crystal's structure, and relaxing or resizing it with learned potentials"}, "values": {"gap_slope_with_pressure_meV_per_GPa": -43.4, "gap_slope_with_log_volume_eV": 1.72, "least_direct_gap_slope_with_log_volume_eV": 1.72, "hydrostatic_bulk_modulus_GPa": 39.6}, "ground_state": {"method": "r²SCAN", "program": "dft", "energy_above_hull_meV_per_atom": 20, "band_gap_eV": 2.55, "magnetic_order": "none"}, "notes_on_the_results": {"notes": ["With 2% less and more volume (steps of 0.02 in ln V), and the shape and atoms relaxed, the pressure changes by +0.83 and −0.76 GPa, which is a bulk modulus of 39.6 GPa. Each 1% of volume changes a by 0.32%, b by 0.23% and c by 0.31%, and the angles too.", "The r²SCAN gap changes by −35 meV when squeezed and by +34 meV when stretched, so dE/d ln V is 1.72 eV and dE/dP is −43.4 meV per GPa.", "The gap stays direct, so the least direct gap has nearly the same slope.", "The remaining notes are on the crystal's structure and ground state.", "Another structure of this formula, one from our own calculations in space group Cccm, lies 11 meV per atom below the crystal."]}, "run_times": {"this_property": ["r²SCAN relaxation in a fixed cell, 9 runs (28 atoms, 64 k-points): from 59 s (3 steps) to 2.2 min (5 steps) on 16 vCPUs (Intel Xeon), summing to 12 min.", "r²SCAN single point with band energies, 3 runs (28 atoms, 18 k-points, bands at 52 k-points): 30 to 40 s each on 16 vCPUs (Intel Xeon), summing to 1.7 min.", "Together these used 3.7 vCPU-hours."]}}